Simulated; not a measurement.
{"formula": "Mg3MoN4", "space_group": "Pmn2_1", "property": "quasiparticle band gap", "method": {"name": "G₀W₀ from r²SCAN, without phonons or spin–orbit coupling, but for the values that name the coupling", "program": "dft", "known_error": "In our tests on nine chalcogenides, nitrides and silicides of early transition metals, G₀W₀ from r²SCAN missed the measured gap by 0.15 eV on average, and was usually too wide."}, "notes": ["For the gap with spin–orbit coupling, each band edge is moved as the coupling moves it in r²SCAN.", "Excitons absorb light below this gap: by some tens of meV in a covalent semiconductor, by up to several tenths of an eV in an oxide, and by 1 to 4 eV where molecular ions or separate groups, such as NO₂⁻ or VO₄³⁻, hold them.", "The DFT code gives the quasiparticle levels, and our own scripts extrapolate them in plane waves and k-points and interpolate them onto a denser mesh of k-points.", "Coordinates of k are in the reciprocal axes of the conventional cell."], "caution": "Some of these results are doubtful; see the notes after them.", "structure": {"cell": {"a": 6.726, "b": 5.816, "c": 5.229}, "sites": [["Mg", "2a", 0, 0.1612, 0], ["Mg", "4b", 0.2476, 0.3309, 0.4993], ["Mo", "2a", 0, 0.8293, 0.4906], ["N", "2a", 0, 0.1351, 0.5969], ["N", "2a", 0, 0.8266, 0.1381], ["N", "4b", 0.2305, 0.6774, 0.5976]], "relaxed_in": "r²SCAN", "starting_structure": "a calculated one from the Materials Project"}, "values": {"band_gap_eV": 4.73, "gap_type": "indirect", "valence_top_at": "zone-boundary point k = (0, 0.5, 0)", "conduction_bottom_at": "zone-boundary point k = (0.5, 0, 0.5)", "least_direct_gap_eV": 4.79, "least_direct_gap_at": "zone-boundary point k = (0.5, 0, 0.5)", "numerical_error_eV": 0.06, "quasiparticle_weight_at_valence_top": 0.75, "quasiparticle_weight_at_conduction_bottom": 0.78, "gap_between_the_same_states_in_r²SCAN_eV": 3.46, "gap_between_the_same_states_with_bare_exchange_eV": 12.1, "band_gap_with_spin_orbit_eV": 4.71, "least_direct_gap_with_spin_orbit_eV": 4.78}, "ground_state": {"method": "r²SCAN", "program": "dft", "energy_above_hull_meV_per_atom": 0, "band_gap_eV": 3.45, "magnetic_order": "none"}, "notes_on_the_results": {"notes": ["In r²SCAN the valence-band top is at a point near k = (0, 0, 0.38), where G₀W₀'s band is too near its own top to tell which is higher.", "On 32 k-points, with the screening and the empty bands cut off at 100 eV, G₀W₀'s gap is an unconverged 4.68 eV. Extrapolating the mesh, from 16 and 32 points, changes that by 0.00 eV. Extrapolating the basis, by runs with harder PAW files and cutoffs of up to 260 eV on a coarser mesh, and by a remainder that is fitted to higher cutoffs in small cells, changes it by +0.05 eV. The numerical error is about ±0.06 eV, mostly from the basis.", "Spin–orbit coupling changes r²SCAN's gap by under 0.02 eV.", "The remaining notes are on the crystal's structure and ground state.", "Learned potentials relaxed some other structures of this formula and put them higher, and DFT didn't calculate them, so one may still be lower."]}, "run_times": {"this_property": ["G₀W₀@r²SCAN quasiparticle energies with their ground state, 5 runs (16 atoms): from 7 s (2 k-points, 528 bands, 100 eV screening cutoff) to 63 s (16 k-points, 528 bands, 100 eV screening cutoff) on 4 vCPUs (AMD EPYC), summing to 2.8 min.", "G₀W₀@r²SCAN quasiparticle energies with their ground state (16 atoms, 32 k-points, 528 bands, 100 eV screening cutoff): 45 s on 16 vCPUs (AMD EPYC).", "r²SCAN single point with band energies, 2 runs (16 atoms, 48 k-points): 10 s (bands at 2 k-points) and 11 s (bands at 7 k-points) on 4 vCPUs (AMD EPYC).", "r²SCAN+SOC single point with band energies (16 atoms, 48 k-points, with a search for the band edges over many further k-points): 18 s on 16 vCPUs (AMD EPYC).", "Together these used 29 vCPU-minutes."]}}